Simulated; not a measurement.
{"material": "amorphous Si₀.₇Al₀.₃O₁.₈₅ on monolayer MoS₂", "family": "amorphous insulators on monolayer channels", "design": {"channel": "MoS2", "host": "Si", "guest": "Al", "share": 0.3, "nitrogen": 0}, "what": "one periodic stack of amorphous Si₀.₇Al₀.₃O₁.₈₅ and monolayer MoS₂, with two interfaces", "formula": "Al14Mo12H8O89S24Si32", "method": "A stack is periodic, with one perfect trigonal prismatic sheet of 12 formula units between the two faces of a film of the insulator. The film was melted and quenched alone by the learned potential PET-MAD, with every mass set to 25 u, and four hydrogens on each face, which extra anions balance (two H₂O in an oxide). Restraints kept it within 21 Å, the anions apart, and each hydrogen on an anion near its face. That potential, with D3's dispersion, laid the sheet on the film and set the stack's height. Then r²SCAN+rVV10 relaxed its atoms for up to about eight steps at Γ, and r²SCAN at one other k-point lined up the sheet and the film's middle by the potentials at their atoms. The insulator's edges are medians over 6 cells of the glass alone, which PET-MAD quenched and r²SCAN relaxed. They are from PBE0 with 1/ε∞ of exact exchange, in one snapshot of PET-MAD's zero-point and 300 K vibrations. The sheet is cut from the 2H crystal, as r²SCAN+rVV10 relaxes that. Its edges are the free sheet's in HSE06, each moved as spin–orbit coupling moves r²SCAN's. The code is our DFT code, but for the crystal, the spin–orbit shifts and the glass's ε∞, which are VASP's.", "check_against_measurements": {"summary": "This method failed its check, against 20 barriers for holes by photoemission on MoS₂ and WS₂ of one or more layers. A change of insulator was 1.31 eV off (root mean square), where 0.5 was allowed and predicting no change gives 1.28. The values were 1.0 eV off, and the worst, one each of TiO₂ and ZnO, 2.5 eV. Three changes of channel on silica were 0.95 eV off, against 0.57. Six conduction edges by internal photoemission were from 0.4 eV too low to 1.4 eV too high. These figures are from before hydrogen was tethered to the anions in the melt. The channel's gap, which the barrier for electrons subtracts, is unchecked, as are the density, the permittivity and the bonds.", "properties": {}}, "caveats": ["The barriers rest on the dipoles of the film's faces, which the potential and the assumed amount of hydrogen set, and the standard errors leave that out. The potential feels no long-range field, and nothing keeps a film unpolarised. So a stack's barriers are for the film's middle, between faces whose own can differ by 2 eV. An insulator that is grown on a sheet may meet it quite differently, and its screening of the sheet's gap isn't included.", "A stack has a gap if r²SCAN gives it over 0.3 eV at its one k-point. The others are averaged in, and the mean is unsound if they are the majority.", "By our own rule, a cell is partly crystallised if its cations' strongest Bragg peak is over half a perfect crystal's. Glassy ones have 0.15 to 0.4 of it, and some lie between.", "The hybrid's gaps of these glasses can miss those of real films by about 2 eV either way. Silica's is 9.9 eV against a measured 8.9 (Afanas'ev and Stesmans, 2000).", "The quick quench leaves defects in some films, such as molecules of water, or silicon with under four anions."], "against_photoemission": "This very pair wasn't compared. In the check's SiO₂ on monolayer MoS₂, the insulator's conduction edge over the channel's valence edge is 1.41 eV above one group's measured value. In the check's SiO₂ on multilayer MoS₂, the insulator's conduction edge over the channel's valence edge is 0.97 eV above one group's measured value. This design may miss by another amount.", "this_stack": {"electron_barrier_ev": 3.032, "hole_barrier_ev": 3.815, "r2scan_gap_at_one_k_point_ev": 2.125}, "mean_of_all_stacks": {"electron_barrier_ev": 3.076, "hole_barrier_ev": 3.774, "percent_with_a_gap": 93.75}, "partly_crystallised": false, "strongest_bragg_peak_of_the_cations": 0.214, "closest_pair_across_without_hydrogen": {"atoms": "S–O", "angstrom": 3.09}, "hydrogens_on_no_anion": 0, "oxygens_with_two_or_more_hydrogens": 0, "silicons_with_under_four_anions": 0, "quench_ps": 13.8, "structure_from_learned_potential": {"lattice_angstrom": [[11.0, 0.0, 0.0], [-5.5, 9.526, 0.0], [0.0, 0.0, 27.857]], "sites_fractional": [["Mo", 0.1388, 0.6577, 0.0619], ["S", 0.8061, 0.3245, 0.0063], ["S", 0.805, 0.3251, 0.1179], ["Mo", 0.3042, 0.9895, 0.0614], ["S", 0.9728, 0.6581, 0.0059], ["S", 0.9724, 0.6582, 0.1176], ["Mo", 0.1384, 0.1575, 0.0624], ["S", 0.8056, 0.8251, 0.0064], ["S", 0.806, 0.824, 0.1179], ["Mo", 0.305, 0.4909, 0.0623], ["S", 0.9708, 0.1568, 0.0073], ["S", 0.972, 0.1578, 0.1185], ["Mo", 0.4722, 0.8244, 0.062], ["S", 0.139, 0.4908, 0.0064], ["S", 0.1392, 0.4921, 0.1181], ["Mo", 0.4721, 0.3245, 0.062], ["S", 0.1377, 0.9914, 0.0059], ["S", 0.1385, 0.9902, 0.1178], ["Mo", 0.6388, 0.6575, 0.062], ["S", 0.3051, 0.3248, 0.0064], ["S", 0.3061, 0.3249, 0.1181], ["Mo", 0.8048, 0.9905, 0.0627], ["S", 0.4713, 0.6571, 0.0065], ["S", 0.4715, 0.658, 0.1174], ["Mo", 0.6386, 0.1569, 0.0619], ["S", 0.306, 0.8233, 0.0059], ["S", 0.3053, 0.8244, 0.1176], ["Mo", 0.8064, 0.4918, 0.0618], ["S", 0.4717, 0.158, 0.0064], ["S", 0.47, 0.1558, 0.1169], ["Mo", 0.9722, 0.824, 0.0618], ["S", 0.6394, 0.4911, 0.0062], ["S", 0.6398, 0.491, 0.1178], ["Mo", 0.9724, 0.3245, 0.0625], ["S", 0.6392, 0.9906, 0.0063], ["S", 0.6381, 0.9909, 0.118], ["O", 0.2878, 0.2089, 0.6945], ["Al", 0.0117, 0.2116, 0.7843], ["Si", 0.1866, 0.395, 0.2811], ["O", 0.1615, 0.288, 0.5961], ["O", 0.2991, 0.1682, 0.244], ["Si", 0.9461, 0.5227, 0.4966], ["Al", 0.1855, 0.4687, 0.4684], ["O", 0.264, 0.4203, 0.8625], ["Al", 0.1697, 0.1156, 0.2872], ["Si", 0.4241, 0.5611, 0.7705], ["O", 0.925, 0.5627, 0.6128], ["O", 0.4095, 0.5405, 0.5982], ["Si", 0.0707, 0.5344, 0.3532], ["O", 0.3195, 0.8817, 0.3443], ["O", 0.4946, 0.5858, 0.8235], ["O", 0.0366, 0.8146, 0.2587], ["O", 0.6134, 0.7461, 0.6476], ["O", 0.8708, 0.1132, 0.4435], ["O", 0.6526, 0.5959, 0.4858], ["O", 0.05, 0.8308, 0.6649], ["O", 0.8389, 0.8695, 0.4846], ["O", 0.9371, 0.4028, 0.3742], ["O", 0.0753, 0.2318, 0.7271], ["O", 0.7736, 0.0843, 0.2588], ["O", 0.0937, 0.8753, 0.8296], ["Al", 0.2354, 0.3754, 0.3708], ["O", 0.3014, 0.6145, 0.774], ["O", 0.3999, 0.4593, 0.3926], ["O", 0.6246, 0.3286, 0.4534], ["O", 0.6833, 0.1468, 0.4113], ["O", 0.0507, 0.628, 0.3133], ["Si", 0.26, 0.8095, 0.3972], ["O", 0.6041, 0.8545, 0.8156], ["Si", 0.3032, 0.7468, 0.738], ["O", 0.6112, 0.653, 0.22], ["Al", 0.4984, 0.5405, 0.2617], ["Al", 0.9347, 0.251, 0.397], ["Si", 0.5782, 0.639, 0.602], ["O", 0.6601, 0.3449, 0.3588], ["O", 0.2389, 0.8953, 0.9009], ["O", 0.5218, 0.1243, 0.9045], ["O", 0.6563, 0.9254, 0.7239], ["O", 0.5569, 0.6051, 0.3201], ["Si", 0.0625, 0.8051, 0.7227], ["O", 0.2173, 0.2851, 0.3157], ["Si", 0.1251, 0.7691, 0.8674], ["Si", 0.1949, 0.2567, 0.541], ["O", 0.0317, 0.3023, 0.2601], ["O", 0.7253, 0.1707, 0.5039], ["O", 0.1917, 0.6725, 0.8504], ["O", 0.4004, 0.7516, 0.6937], ["O", 0.9961, 0.0501, 0.2741], ["Si", 0.471, 0.7752, 0.4455], ["O", 0.9566, 0.6593, 0.8686], ["O", 0.1478, 0.515, 0.6049], ["Al", 0.6588, 0.4836, 0.3285], ["O", 0.0429, 0.0259, 0.4124], ["Si", 0.3894, 0.1464, 0.6829], ["O", 0.8886, 0.579, 0.4547], ["O", 0.6198, 0.0906, 0.7888], ["Si", 0.083, 0.9307, 0.3827], ["O", 0.5447, 0.7382, 0.4005], ["Si", 0.6863, 0.9874, 0.7794], ["O", 0.0646, 0.6268, 0.5342], ["O", 0.8483, 0.07, 0.7911], ["Al", 0.1869, 0.0337, 0.7984], ["O", 0.6692, 0.5707, 0.3888], ["O", 0.1835, 0.4839, 0.3298], ["O", 0.1371, 0.1624, 0.816], ["Al", 0.9691, 0.0323, 0.4679], ["O", 0.8618, 0.7062, 0.5485], ["O", 0.0075, 0.4291, 0.4766], ["O", 0.4622, 0.223, 0.6327], ["O", 0.3208, 0.9792, 0.6718], ["O", 0.3677, 0.085, 0.8162], ["Si", 0.6044, 0.2384, 0.4025], ["O", 0.2365, 0.0152, 0.5911], ["Al", 0.3561, 0.071, 0.8846], ["O", 0.7735, 0.7513, 0.831], ["Si", 0.2348, 0.3138, 0.7114], ["O", 0.4818, 0.1625, 0.7306], ["Si", 0.804, 0.5647, 0.5797], ["O", 0.4382, 0.1276, 0.3925], ["Si", 0.1952, 0.8983, 0.633], ["O", 0.4623, 0.1254, 0.2984], ["O", 0.396, 0.8639, 0.4292], ["O", 0.5453, 0.6526, 0.7334], ["O", 0.2095, 0.041, 0.3398], ["O", 0.8026, 0.5916, 0.295], ["O", 0.6447, 0.7424, 0.5564], ["O", 0.321, 0.4845, 0.2495], ["O", 0.9257, 0.7149, 0.7554], ["O", 0.1713, 0.6406, 0.3948], ["O", 0.1651, 0.8743, 0.4156], ["O", 0.1521, 0.9648, 0.7425], ["O", 0.0536, 0.1977, 0.9026], ["O", 0.1482, 0.7136, 0.7254], ["O", 0.5237, 0.3907, 0.2795], ["O", 0.2325, 0.3939, 0.5116], ["Al", 0.6469, 0.268, 0.5147], ["O", 0.3465, 0.6328, 0.4667], ["Si", 0.9238, 0.1448, 0.286], ["O", 0.595, 0.7328, 0.9001], ["O", 0.9704, 0.8041, 0.3501], ["Si", 0.5389, 0.602, 0.3781], ["O", 0.1205, 0.3414, 0.4165], ["Si", 0.7111, 0.0731, 0.4604], ["Si", 0.628, 0.7386, 0.8431], ["Si", 0.5602, 0.776, 0.6973], ["O", 0.1999, 0.7671, 0.6101], ["O", 0.2914, 0.1905, 0.8903], ["O", 0.3412, 0.2563, 0.5491], ["Al", 0.7129, 0.5236, 0.4448], ["Si", 0.2462, 0.447, 0.6163], ["Si", 0.4622, 0.2308, 0.257], ["Al", 0.9136, 0.7317, 0.8179], ["Si", 0.751, 0.7356, 0.5168], ["Al", 0.1772, 0.5212, 0.8276], ["O", 0.0402, 0.3619, 0.8135], ["O", 0.567, 0.2381, 0.2153], ["O", 0.608, 0.9078, 0.471], ["Si", 0.1898, 0.2414, 0.8695], ["Si", 0.3669, 0.0458, 0.3433], ["O", 0.6604, 0.5436, 0.6052], ["O", 0.3782, 0.8912, 0.7673], ["O", 0.3356, 0.3977, 0.7586], ["Si", 0.3856, 0.1622, 0.58], ["Si", 0.9607, 0.7073, 0.3035], ["O", 0.7879, 0.4407, 0.5359], ["O", 0.2626, 0.4371, 0.674], ["O", 0.9216, 0.166, 0.3426], ["Si", 0.4648, 0.0598, 0.775], ["O", 0.0759, 0.1188, 0.5153], ["O", 0.5043, 0.16, 0.5478], ["Si", 0.085, 0.6146, 0.5917], ["H", 0.734, 0.9901, 0.2467], ["H", 0.5754, 0.6597, 0.1893], ["H", 0.6244, 0.197, 0.2226], ["H", 0.976, 0.8417, 0.2426], ["H", 0.5982, 0.217, 0.8985], ["H", 0.6735, 0.7682, 0.9217], ["H", 0.991, 0.2302, 0.8923], ["H", 0.3676, 0.4746, 0.8599]]}, "structure_after_r2scan": {"lattice_angstrom": [[11.0, 0.0, 0.0], [-5.5, 9.526, 0.0], [0.0, 0.0, 27.857]], "sites_fractional": [["Mo", 0.0714, 0.6003, 0.0609], ["S", 0.7386, 0.2679, 0.0047], ["S", 0.7386, 0.2673, 0.1165], ["Mo", 0.2374, 0.9333, 0.0605], ["S", 0.9052, 0.6003, 0.0046], ["S", 0.905, 0.6011, 0.1169], ["Mo", 0.0714, 0.1006, 0.0608], ["S", 0.739, 0.768, 0.0046], ["S", 0.739, 0.7683, 0.1157], ["Mo", 0.2383, 0.4342, 0.061], ["S", 0.9049, 0.101, 0.0047], ["S", 0.9046, 0.1007, 0.1168], ["Mo", 0.4049, 0.7675, 0.0606], ["S", 0.0719, 0.4341, 0.0046], ["S", 0.0714, 0.4339, 0.117], ["Mo", 0.4048, 0.2675, 0.0611], ["S", 0.0718, 0.9346, 0.0042], ["S", 0.0715, 0.9338, 0.1168], ["Mo", 0.5711, 0.6003, 0.0603], ["S", 0.2388, 0.2679, 0.0052], ["S", 0.2379, 0.2673, 0.1172], ["Mo", 0.738, 0.9351, 0.0604], ["S", 0.404, 0.6002, 0.0045], ["S", 0.4054, 0.6012, 0.1167], ["Mo", 0.5712, 0.1008, 0.0604], ["S", 0.2375, 0.7662, 0.0047], ["S", 0.2383, 0.7672, 0.1167], ["Mo", 0.7383, 0.4344, 0.0608], ["S", 0.4035, 0.1006, 0.005], ["S", 0.4035, 0.0992, 0.1164], ["Mo", 0.906, 0.7676, 0.0604], ["S", 0.5712, 0.4333, 0.0045], ["S", 0.5716, 0.435, 0.1169], ["Mo", 0.9052, 0.2676, 0.0607], ["S", 0.5709, 0.9345, 0.0042], ["S", 0.5715, 0.9345, 0.1167], ["O", 0.3109, 0.227, 0.6929], ["Al", 0.0328, 0.2273, 0.785], ["Si", 0.1972, 0.4025, 0.2812], ["O", 0.1743, 0.3044, 0.5956], ["O", 0.3072, 0.1781, 0.2436], ["Si", 0.9628, 0.5384, 0.4974], ["Al", 0.202, 0.482, 0.4684], ["O", 0.2842, 0.4377, 0.8639], ["Al", 0.1803, 0.1239, 0.2874], ["Si", 0.4445, 0.5758, 0.7703], ["O", 0.9367, 0.577, 0.6134], ["O", 0.4221, 0.5566, 0.5985], ["Si", 0.0853, 0.5463, 0.3531], ["O", 0.3354, 0.8947, 0.3428], ["O", 0.5167, 0.5992, 0.8227], ["O", 0.0578, 0.8306, 0.2598], ["O", 0.6297, 0.7616, 0.647], ["O", 0.8882, 0.1278, 0.4442], ["O", 0.6695, 0.611, 0.4849], ["O", 0.0689, 0.8497, 0.6683], ["O", 0.8554, 0.8855, 0.4858], ["O", 0.9517, 0.4163, 0.3751], ["O", 0.0956, 0.2411, 0.7279], ["O", 0.7824, 0.0903, 0.2607], ["O", 0.1188, 0.897, 0.8328], ["Al", 0.249, 0.3852, 0.3712], ["O", 0.3231, 0.6308, 0.7748], ["O", 0.4135, 0.4689, 0.3933], ["O", 0.6428, 0.3435, 0.452], ["O", 0.7037, 0.1638, 0.4105], ["O", 0.0642, 0.6394, 0.3134], ["Si", 0.2775, 0.8228, 0.3957], ["O", 0.6251, 0.8676, 0.8148], ["Si", 0.3237, 0.7635, 0.7396], ["O", 0.6235, 0.679, 0.2236], ["Al", 0.5087, 0.5503, 0.2604], ["Al", 0.9483, 0.2636, 0.3971], ["Si", 0.5909, 0.6534, 0.6016], ["O", 0.6745, 0.3585, 0.3568], ["O", 0.2693, 0.9156, 0.9024], ["O", 0.5509, 0.1559, 0.9065], ["O", 0.6767, 0.9412, 0.7237], ["O", 0.5671, 0.6067, 0.32], ["Si", 0.0849, 0.8254, 0.7263], ["O", 0.2292, 0.2943, 0.3161], ["Si", 0.1529, 0.7901, 0.8695], ["Si", 0.213, 0.2728, 0.5415], ["O", 0.0417, 0.3094, 0.2607], ["O", 0.7391, 0.1835, 0.5033], ["O", 0.215, 0.6907, 0.8509], ["O", 0.4188, 0.7685, 0.6945], ["O", 0.0064, 0.0579, 0.2758], ["Si", 0.4875, 0.7881, 0.4444], ["O", 0.9842, 0.6814, 0.8724], ["O", 0.1602, 0.5297, 0.6061], ["Al", 0.671, 0.4963, 0.3262], ["O", 0.0597, 0.0383, 0.413], ["Si", 0.4109, 0.1611, 0.6837], ["O", 0.9063, 0.5947, 0.4551], ["O", 0.6419, 0.1059, 0.7894], ["Si", 0.0999, 0.9437, 0.3828], ["O", 0.559, 0.7484, 0.3992], ["Si", 0.7077, 0.0024, 0.7795], ["O", 0.0784, 0.6435, 0.5355], ["O", 0.8695, 0.085, 0.7915], ["Al", 0.2124, 0.0544, 0.8013], ["O", 0.6852, 0.5828, 0.3884], ["O", 0.1957, 0.4932, 0.3297], ["O", 0.1583, 0.1806, 0.8176], ["Al", 0.9865, 0.0471, 0.4683], ["O", 0.8746, 0.7196, 0.5489], ["O", 0.0259, 0.4456, 0.4781], ["O", 0.4859, 0.2345, 0.6331], ["O", 0.3402, 0.9932, 0.6731], ["O", 0.3929, 0.1038, 0.8182], ["Si", 0.6227, 0.2536, 0.4009], ["O", 0.2541, 0.0313, 0.5932], ["Al", 0.3831, 0.0932, 0.8875], ["O", 0.7938, 0.7668, 0.837], ["Si", 0.2539, 0.3274, 0.7114], ["O", 0.5019, 0.1775, 0.7317], ["Si", 0.8161, 0.5776, 0.5797], ["O", 0.457, 0.1401, 0.3912], ["Si", 0.2116, 0.9141, 0.6353], ["O", 0.4756, 0.1384, 0.2964], ["O", 0.4148, 0.8779, 0.4271], ["O", 0.5637, 0.6671, 0.7325], ["O", 0.2252, 0.0534, 0.34], ["O", 0.8177, 0.6071, 0.2942], ["O", 0.6568, 0.7551, 0.5556], ["O", 0.3308, 0.4914, 0.2493], ["O", 0.9495, 0.7385, 0.7599], ["O", 0.1889, 0.654, 0.394], ["O", 0.1838, 0.8879, 0.4151], ["O", 0.1793, 0.9856, 0.7453], ["O", 0.0732, 0.2145, 0.9043], ["O", 0.1684, 0.7314, 0.7278], ["O", 0.5391, 0.4021, 0.2754], ["O", 0.2527, 0.4087, 0.511], ["Al", 0.6617, 0.2817, 0.5137], ["O", 0.3619, 0.6473, 0.4661], ["Si", 0.9337, 0.1523, 0.2869], ["O", 0.5959, 0.7439, 0.8996], ["O", 0.9864, 0.8164, 0.3507], ["Si", 0.553, 0.6106, 0.3781], ["O", 0.1343, 0.3548, 0.4167], ["Si", 0.7278, 0.0869, 0.4598], ["Si", 0.6448, 0.752, 0.8444], ["Si", 0.5784, 0.792, 0.6973], ["O", 0.2114, 0.7812, 0.6118], ["O", 0.3107, 0.2065, 0.8914], ["O", 0.3589, 0.2735, 0.5522], ["Al", 0.7308, 0.5386, 0.4442], ["Si", 0.2593, 0.462, 0.617], ["Si", 0.4713, 0.2401, 0.2543], ["Al", 0.937, 0.753, 0.8226], ["Si", 0.7652, 0.7495, 0.5167], ["Al", 0.1987, 0.5381, 0.8286], ["O", 0.0635, 0.3798, 0.813], ["O", 0.5659, 0.2424, 0.21], ["O", 0.6252, 0.9211, 0.4695], ["Si", 0.2093, 0.2584, 0.8713], ["Si", 0.3833, 0.0591, 0.342], ["O", 0.6715, 0.5562, 0.6044], ["O", 0.3996, 0.9073, 0.7693], ["O", 0.3557, 0.4126, 0.7581], ["Si", 0.4038, 0.1767, 0.5813], ["Si", 0.976, 0.7208, 0.3036], ["O", 0.8026, 0.4548, 0.5356], ["O", 0.2764, 0.4502, 0.6744], ["O", 0.9335, 0.177, 0.3434], ["Si", 0.4865, 0.0762, 0.7766], ["O", 0.0959, 0.1343, 0.5152], ["O", 0.5184, 0.1742, 0.5466], ["Si", 0.0973, 0.6292, 0.593], ["H", 0.7413, 0.9958, 0.2486], ["H", 0.6128, 0.6826, 0.1895], ["H", 0.6203, 0.1963, 0.2132], ["H", 0.9987, 0.8486, 0.2389], ["H", 0.6276, 0.2461, 0.898], ["H", 0.6634, 0.7703, 0.9252], ["H", 0.0088, 0.2453, 0.8949], ["H", 0.3876, 0.491, 0.862]]}, "definitions": "The barrier for holes is the channel's valence edge less the insulator's, and that for electrons is the insulator's conduction edge less the channel's. By our own rule, the glass's valence edge passes over one filled level for every 20 anions, which in oxides usually puts it 0.2 to 0.7 eV under the highest, and with nitrogen can put it further. Its conduction edge passes over up to as many empty levels that are spread over fewer than ten atoms.", "run_times": ["r²SCAN and HSE06 on the channel in our DFT code, 2 runs (3 to 12 atoms): 8 to 30 s each on 16 vCPUs (AMD EPYC, Intel Xeon).", "melt, quench and vibrations of the glass with PET-MAD, 6 runs (114 atoms): 998 to 3,211 s each on 4 vCPUs (AMD EPYC, Intel Xeon).", "r²SCAN relaxation of the glass in our DFT code, 6 runs (114 atoms): 89 to 119 s each on 16 vCPUs (AMD EPYC).", "levels of the glass in our DFT code, once with HSE06 and twice with dielectric-dependent PBE0, 6 runs (114 atoms): 182 to 553 s each on 16 vCPUs (AMD EPYC).", "melt and quench of the film with PET-MAD, 16 runs (143 atoms): 2,276 to 3,042 s each on 4 vCPUs (AMD EPYC).", "relaxation of the sheet on the film with PET-MAD and D3, 16 runs (179 atoms): 385 to 2,686 s each on 4 vCPUs (AMD EPYC).", "r²SCAN+rVV10 relaxation of the stack in our DFT code, 16 runs (179 atoms): 62 to 176 s each on 16 vCPUs (AMD EPYC, Intel Xeon)."]}